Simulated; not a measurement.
{"material": "amorphous Ca₀.₇Be₀.₃O₁ on GaN", "family": "amorphous insulators on GaN and silicon carbide", "design": {"channel": "GaN", "host": "Ca", "guest": "Be", "share": 0.3, "nitrogen": 0}, "what": "one cell of amorphous Ca₀.₇Be₀.₃O₁", "formula": "Be18Ca42O60", "method": "Quenched from the melt with the learned potential PET-MAD, which also gave the vibrations, and relaxed with its cell in r²SCAN (our DFT code). The gap with vibrations is from one snapshot, so its difference from the gap at rest is noisy. A gap is at Γ. It passes over one filled level for every 20 anions, and up to as many empty ones that are spread over fewer than ten atoms. The optical permittivity is from r²SCAN in VASP.", "check_against_measurements": {"summary": "Barriers for holes were compared with 18 photoemission values from three groups, mostly of simple oxides on GaN. A change of insulator within one group's values was 0.63 eV off, against 1.03 eV for predicting no change, but among the metal oxides alone it was hardly better than predicting no change. Barriers for electrons failed the same check (1.6 eV off, no better than no change), and oxynitrides, the interface's own dipole and the other properties are unchecked.", "properties": {"barrier for holes": {"bar": "missed, with an error in a change of 0.63 eV, where 0.5 was allowed and predicting no change gives 1.03", "least_change_taken_as_resolved": "0.65 eV"}}, "failed": {"barrier for electrons": "an error in a change of 1.63 eV, against a bar of 0.50 and 1.60 for predicting no change"}}, "known_limit": "Against 12 measured cases on GaN and SiC, ten of this method's conduction edges were within about 0.8 eV, as often high as low. MgO's was about 3 eV too low, and that of an oxide of Al and Ti 1.5 eV too high. So a change in the barrier for electrons between insulators was no better than predicting none.", "caveats": ["By our own rule, a cell is partly crystallised if its cations' strongest Bragg peak is over half a perfect crystal's. Glassy ones have 0.15 to 0.4 of it, and some lie between.", "The hybrid's gaps of these glasses can miss those of real films by about 2 eV either way. Silica's is 9.9 eV against a measured 8.9 (Afanas'ev and Stesmans, 2000), and MgO's barriers on GaN are 2.3 eV for holes and 0.1 for electrons, against a measured 1.2 and 2.8 (Supardan and colleagues, 2019)."], "quench_ps": 14.1, "partly_crystallised": false, "density_g_cm3": 2.859, "optical_permittivity_zz": 3.136, "gap_ev": {"r2scan": 3.708, "hse06": 4.694, "dielectric_dependent_pbe0": 6.033, "dielectric_dependent_pbe0_with_vibrations": 5.813}, "cations": {"Be": {"anions_around": 3.444, "median_bond_angstrom": 1.577}, "Ca": {"anions_around": 5.619, "median_bond_angstrom": 2.36}}, "largest_force_left_ev_angstrom": 0.041, "structure_from_learned_potential": {"lattice_angstrom": [[11.83, 0.0, 0.0], [0.0, 11.83, 0.0], [0.0, 0.0, 11.83]], "sites_fractional": [["Be", 0.4423, 0.8626, 0.5169], ["O", 0.8212, 0.8673, 0.7922], ["Be", 0.2112, 0.3224, 0.3555], ["O", 0.172, 0.2306, 0.9917], ["O", 0.7661, 0.6201, 0.7953], ["O", 0.1002, 0.8337, 0.4333], ["O", 0.8889, 0.1512, 0.3847], ["Ca", 0.4768, 0.8131, 0.8316], ["Ca", 0.6635, 0.8399, 0.5823], ["Be", 0.5421, 0.1499, 0.1728], ["O", 0.323, 0.3362, 0.7628], ["Ca", 0.1298, 0.3393, 0.8321], ["O", 0.6741, 0.7753, 0.9345], ["O", 0.2271, 0.761, 0.06], ["Ca", 0.344, 0.1724, 0.9216], ["O", 0.0482, 0.9313, 0.8908], ["O", 0.4258, 0.6709, 0.9891], ["O", 0.8281, 0.2116, 0.6563], ["O", 0.75, 0.4602, 0.0228], ["O", 0.514, 0.3988, 0.9955], ["O", 0.4162, 0.9928, 0.485], ["Ca", 0.7758, 0.0574, 0.7667], ["O", 0.3924, 0.9676, 0.9354], ["O", 0.9414, 0.7327, 0.2356], ["O", 0.4296, 0.8165, 0.2382], ["Be", 0.9414, 0.2287, 0.7325], ["Ca", 0.6234, 0.4031, 0.1673], ["O", 0.1758, 0.1077, 0.4484], ["Be", 0.0364, 0.8631, 0.5457], ["Ca", 0.5594, 0.9979, 0.3622], ["Ca", 0.7839, 0.0917, 0.1558], ["Ca", 0.2581, 0.9407, 0.3977], ["Ca", 0.0442, 0.1112, 0.2945], ["Ca", 0.4387, 0.6496, 0.5934], ["Ca", 0.2528, 0.1811, 0.1686], ["O", 0.9428, 0.4851, 0.4206], ["Ca", 0.8411, 0.045, 0.5216], ["Ca", 0.5262, 0.3494, 0.7801], ["Ca", 0.3447, 0.4018, 0.5605], ["O", 0.7676, 0.3981, 0.5284], ["Ca", 0.3495, 0.9275, 0.1167], ["Be", 0.4419, 0.2728, 0.3095], ["Be", 0.3057, 0.2207, 0.7017], ["O", 0.0437, 0.2903, 0.6571], ["Ca", 0.9224, 0.2932, 0.4979], ["O", 0.4795, 0.829, 0.6427], ["O", 0.1889, 0.6411, 0.2755], ["O", 0.9416, 0.2858, 0.8648], ["Ca", 0.6509, 0.6442, 0.3762], ["O", 0.2545, 0.118, 0.7624], ["Be", 0.7831, 0.6981, 0.8971], ["O", 0.505, 0.5528, 0.7556], ["O", 0.5392, 0.1868, 0.3069], ["Ca", 0.6138, 0.8271, 0.1332], ["Be", 0.4739, 0.5018, 0.377], ["Ca", 0.841, 0.5719, 0.1491], ["Ca", 0.6792, 0.5272, 0.6489], ["Ca", 0.0738, 0.6359, 0.0024], ["Ca", 0.6176, 0.3217, 0.4453], ["Be", 0.5216, 0.267, 0.0186], ["O", 0.6628, 0.0167, 0.5302], ["O", 0.8912, 0.6859, 0.9684], ["Ca", 0.0783, 0.4744, 0.5815], ["Ca", 0.3519, 0.6465, 0.1774], ["Be", 0.7244, 0.2962, 0.6619], ["O", 0.2036, 0.9964, 0.2168], ["O", 0.3522, 0.7762, 0.4602], ["Ca", 0.2325, 0.9349, 0.8351], ["O", 0.0892, 0.8975, 0.6691], ["O", 0.0113, 0.4968, 0.1062], ["O", 0.536, 0.2035, 0.8942], ["O", 0.1284, 0.2998, 0.2577], ["O", 0.6374, 0.2254, 0.0985], ["O", 0.4635, 0.6204, 0.3311], ["O", 0.1953, 0.4198, 0.4392], ["O", 0.4765, 0.3968, 0.3031], ["O", 0.9718, 0.0796, 0.7422], ["O", 0.5107, 0.4878, 0.5029], ["Ca", 0.8774, 0.7277, 0.6753], ["Ca", 0.5131, 0.0772, 0.6272], ["O", 0.7872, 0.0739, 0.9521], ["Ca", 0.0293, 0.3138, 0.091], ["Ca", 0.3273, 0.5358, 0.8219], ["Ca", 0.0031, 0.114, 0.9447], ["O", 0.2664, 0.5705, 0.629], ["O", 0.0311, 0.6548, 0.5864], ["Ca", 0.7403, 0.2748, 0.9392], ["Ca", 0.2036, 0.6682, 0.4575], ["O", 0.9605, 0.1446, 0.1258], ["O", 0.7333, 0.4719, 0.3167], ["O", 0.1172, 0.535, 0.8414], ["O", 0.5706, 0.0147, 0.1598], ["O", 0.6163, 0.949, 0.7958], ["Ca", 0.8698, 0.4808, 0.8755], ["O", 0.7243, 0.7097, 0.22], ["Ca", 0.883, 0.8838, 0.981], ["Ca", 0.1483, 0.6952, 0.7241], ["Be", 0.2897, 0.1687, 0.4626], ["Be", 0.0138, 0.9556, 0.7661], ["O", 0.8037, 0.9035, 0.1531], ["O", 0.2877, 0.7476, 0.8374], ["Ca", 0.079, 0.4917, 0.2839], ["O", 0.5562, 0.8092, 0.4289], ["Be", 0.4486, 0.7568, 0.3581], ["O", 0.9047, 0.8671, 0.5389], ["Be", 0.311, 0.7302, 0.9657], ["Be", 0.8282, 0.7907, 0.2085], ["Ca", 0.5895, 0.5614, 0.9327], ["Be", 0.7008, 0.8627, 0.8384], ["O", 0.7198, 0.378, 0.7711], ["O", 0.5993, 0.2554, 0.6262], ["O", 0.3214, 0.2435, 0.3541], ["O", 0.3345, 0.2115, 0.5773], ["O", 0.7528, 0.67, 0.5371], ["Be", 0.8125, 0.4642, 0.4201], ["Ca", 0.1136, 0.8065, 0.2263], ["O", 0.4284, 0.1921, 0.0989], ["Ca", 0.9243, 0.7016, 0.4287], ["Ca", 0.1247, 0.1075, 0.6261], ["Ca", 0.5816, 0.0423, 0.9654]]}, "structure_after_r2scan": {"lattice_angstrom": [[12.156, 0.402, 0.239], [0.402, 11.613, -0.139], [0.239, -0.139, 11.562]], "sites_fractional": [["Be", 0.4343, 0.8833, 0.5182], ["O", 0.8283, 0.8151, 0.8358], ["Be", 0.1904, 0.2581, 0.3905], ["O", 0.1611, 0.2081, 0.005], ["O", 0.7843, 0.6026, 0.7873], ["O", 0.0773, 0.8662, 0.4262], ["O", 0.9631, 0.1564, 0.4746], ["Ca", 0.4838, 0.7853, 0.8393], ["Ca", 0.6537, 0.86, 0.5769], ["Be", 0.5282, 0.1461, 0.1427], ["O", 0.3066, 0.3481, 0.7685], ["Ca", 0.1278, 0.3255, 0.8551], ["O", 0.6543, 0.7535, 0.9321], ["O", 0.2023, 0.7337, 0.0561], ["Ca", 0.3327, 0.1618, 0.9076], ["O", 0.0437, 0.9015, 0.8778], ["O", 0.4137, 0.7395, 0.0176], ["O", 0.8177, 0.1968, 0.7201], ["O", 0.7542, 0.438, 0.028], ["O", 0.5145, 0.4005, 0.977], ["O", 0.4053, 0.0203, 0.4775], ["Ca", 0.8331, 0.0027, 0.7764], ["O", 0.3962, 0.9721, 0.9029], ["O", 0.9373, 0.7599, 0.2159], ["O", 0.3972, 0.8371, 0.2575], ["Be", 0.9418, 0.2262, 0.7688], ["Ca", 0.6121, 0.3855, 0.1513], ["O", 0.2044, 0.13, 0.4489], ["Be", 0.0264, 0.8963, 0.5515], ["Ca", 0.5479, 0.0003, 0.3415], ["Ca", 0.7623, 0.083, 0.1412], ["Ca", 0.26, 0.9462, 0.3832], ["Ca", 0.0423, 0.0888, 0.3118], ["Ca", 0.4359, 0.661, 0.5935], ["Ca", 0.2533, 0.18, 0.1717], ["O", 0.9203, 0.5068, 0.3644], ["Ca", 0.8142, 0.092, 0.5394], ["Ca", 0.5107, 0.3592, 0.7654], ["Ca", 0.3389, 0.4019, 0.4953], ["O", 0.7837, 0.3989, 0.5058], ["Ca", 0.3599, 0.9285, 0.0967], ["Be", 0.445, 0.275, 0.3014], ["Be", 0.3095, 0.2388, 0.6887], ["O", 0.0174, 0.3161, 0.6928], ["Ca", 0.9622, 0.34, 0.502], ["O", 0.4625, 0.8652, 0.6497], ["O", 0.1807, 0.6405, 0.2998], ["O", 0.943, 0.2769, 0.9059], ["Ca", 0.648, 0.6473, 0.3817], ["O", 0.2531, 0.1334, 0.7332], ["Be", 0.8031, 0.6909, 0.8884], ["O", 0.5046, 0.5805, 0.7587], ["O", 0.5509, 0.1952, 0.276], ["Ca", 0.6031, 0.8067, 0.1227], ["Be", 0.4881, 0.5164, 0.3745], ["Ca", 0.8411, 0.5471, 0.161], ["Ca", 0.6908, 0.5263, 0.6376], ["Ca", 0.0676, 0.614, 0.0194], ["Ca", 0.6274, 0.3294, 0.4376], ["Be", 0.5107, 0.2651, 0.9875], ["O", 0.6547, 0.028, 0.4932], ["O", 0.888, 0.654, 0.9804], ["Ca", 0.1145, 0.4848, 0.6419], ["Ca", 0.3404, 0.66, 0.1848], ["Be", 0.7204, 0.2843, 0.6931], ["O", 0.1989, 0.9942, 0.2058], ["O", 0.3431, 0.795, 0.4773], ["Ca", 0.2992, 0.9376, 0.7396], ["O", 0.115, 0.9132, 0.6543], ["O", 0.0216, 0.4726, 0.1184], ["O", 0.5114, 0.1969, 0.8572], ["O", 0.1148, 0.2688, 0.2781], ["O", 0.6233, 0.2042, 0.0574], ["O", 0.4661, 0.6332, 0.3234], ["O", 0.1589, 0.3741, 0.472], ["O", 0.4643, 0.4034, 0.3173], ["O", 0.0031, 0.0923, 0.769], ["O", 0.536, 0.5099, 0.4969], ["Ca", 0.8726, 0.7241, 0.6659], ["Ca", 0.524, 0.1007, 0.6275], ["O", 0.8132, 0.052, 0.9571], ["Ca", 0.0069, 0.2893, 0.1135], ["Ca", 0.3155, 0.5434, 0.8031], ["Ca", 0.0112, 0.0893, 0.9691], ["O", 0.28, 0.5661, 0.6085], ["O", 0.0361, 0.6592, 0.5943], ["Ca", 0.7534, 0.2574, 0.9243], ["Ca", 0.1901, 0.6995, 0.4838], ["O", 0.9382, 0.1199, 0.1584], ["O", 0.7153, 0.4539, 0.3004], ["O", 0.1176, 0.5378, 0.8383], ["O", 0.5384, 0.0043, 0.1335], ["O", 0.6499, 0.9315, 0.7747], ["Ca", 0.8851, 0.4697, 0.882], ["O", 0.7276, 0.7, 0.2261], ["Ca", 0.8964, 0.8603, 0.0082], ["Ca", 0.1139, 0.7385, 0.7731], ["Be", 0.3351, 0.1474, 0.4694], ["Be", 0.0548, 0.9687, 0.7664], ["O", 0.7644, 0.8972, 0.1515], ["O", 0.2885, 0.7462, 0.8296], ["Ca", 0.0971, 0.4722, 0.2945], ["O", 0.5402, 0.8183, 0.4324], ["Be", 0.4371, 0.7679, 0.3644], ["O", 0.9004, 0.9094, 0.5911], ["Be", 0.2961, 0.7437, 0.9651], ["Be", 0.8123, 0.7897, 0.2069], ["Ca", 0.6253, 0.5377, 0.91], ["Be", 0.7031, 0.838, 0.8468], ["O", 0.6991, 0.3871, 0.7805], ["O", 0.6238, 0.2571, 0.6177], ["O", 0.3346, 0.2384, 0.3504], ["O", 0.3779, 0.2307, 0.5738], ["O", 0.7564, 0.689, 0.5285], ["Be", 0.8072, 0.4561, 0.3885], ["Ca", 0.1103, 0.8111, 0.2243], ["O", 0.4199, 0.2033, 0.0794], ["Ca", 0.9284, 0.701, 0.4106], ["Ca", 0.1028, 0.1376, 0.6097], ["Ca", 0.5742, 0.037, 0.935]]}, "run_times": ["r²SCAN and HSE06 on the channel's crystal in our DFT code (4 atoms): 11 s on 16 vCPUs (Intel Xeon).", "melt, quench and vibrations of the glass with PET-MAD, 6 runs (120 atoms): 2,843 to 2,996 s each on 4 vCPUs (AMD EPYC).", "r²SCAN relaxation of the glass in our DFT code, 6 runs (120 atoms): 212 to 1,113 s each on 16 vCPUs (AMD EPYC, Intel Xeon).", "levels of the glass in our DFT code, once with HSE06 and twice with dielectric-dependent PBE0, 6 runs (120 atoms): 263 to 553 s each on 16 vCPUs (AMD EPYC, Intel Xeon).", "melt and quench of the insulator on the channel with PET-MAD, 10 runs (303 atoms): 1,235 to 3,299 s each on 16 vCPUs (AMD EPYC).", "r²SCAN relaxation of the stack in our DFT code, 10 runs (393 atoms): 587 to 1,064 s each on 16 vCPUs (AMD EPYC, Intel Xeon)."]}